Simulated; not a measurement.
{"formula": "LiHfPd6", "space_group": "P4/mmm", "property": "plasma frequency and Fermi velocity", "method": {"name": "r²SCAN", "program": "The DFT code and BoltzTraP2 26.3.1", "known_error": "In our tests on 28 metals, its plasma frequencies missed the measured ones by 13% in the median and were mostly too high, most of all in the magnets Fe and FeSn, at 1.7 and 2.6 times the measured."}, "notes": ["BoltzTraP2 interpolated the bands from 2652 irreducible k-points. The sums over the Fermi surface are at 300 K, without spin–orbit coupling. The plasma frequency is Drude's, unscreened. All electrons are taken to have one mean free path λ, which isn't calculated. Correlations that make electrons heavier are left out."], "values": {"plasma_frequency_eV": 4.56, "rms_fermi_velocity_1e5_m_per_s": 3.75, "resistivity_times_mean_free_path_1e-16_ohm_m2": 10.9, "lowest_plasma_frequency_eV": 4.33, "highest_plasma_frequency_eV": 4.67, "resistivity_times_mean_free_path_along_best_axis_1e-16_ohm_m2": 10.7, "resistivity_times_mean_free_path_along_worst_axis_1e-16_ohm_m2": 11.5}, "structure": {"cell": {"a": 5.605, "c": 3.868}, "sites": [["Li", "1a", 0, 0, 0], ["Hf", "1c", 0.5, 0.5, 0], ["Pd", "2f", 0, 0.5, 0], ["Pd", "4k", 0.2485, 0.2485, 0.5]], "relaxed_in": "r²SCAN", "starting_structure": "a calculated one from the Alexandria database"}, "ground_state": {"method": "r²SCAN", "program": "dft", "energy_above_hull_meV_per_atom": 14, "magnetic_order": "none"}, "notes_on_the_results": {"notes": ["The plasma frequency is 4.67 eV in the ab plane and 4.33 along c, with a root mean square of 4.56. On their own k-mesh, these sums have 0.86 states per eV and atom at the Fermi level.", "The resistivity times λ is 10.7 × 10⁻¹⁶ Ω m² in the ab plane and 11.5 along c, with a harmonic mean of 10.9."]}, "run_times": {"this_property": ["r²SCAN single point with band energies, 2 runs (8 atoms, 350 k-points): 19 s (bands at 70 k-points) and 36 s (bands at 180 k-points) on 4 vCPUs (Intel Xeon).", "r²SCAN single point with band energies, 9 runs (8 atoms, 350 k-points): from 7 s (bands at 320 k-points) to 30 s (bands at 884 k-points) on 16 vCPUs, summing to 2.3 min.", "BoltzTraP2, band interpolation and Boltzmann transport, 5 runs (8 atoms, 6 bands): from 9 s (70 irreducible k-points) to 78 s (2,652 irreducible k-points) on 4 vCPUs (AMD EPYC), summing to 2.2 min.", "Together these used 49 vCPU-minutes."]}}